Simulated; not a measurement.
{"formula": "RbCuInF6", "space_group": "Imma", "property": "Bader charges", "method": {"name": "r²SCAN+U (U = 3 eV on Cu), with Bader's analysis of the density", "program": "our DFT code", "known_error": "In our tests on over 100 crystals, our DFT code's and VASP's mean charges of an element differed by 0.01 e in the median, and by about 0.3 e at most, in perchlorates, where our DFT code's match a calculation with all the electrons."}, "notes": ["A Bader charge is not an oxidation state: in a salt it's usually smaller, and in an alloy it also counts how the atoms share the space.", "Our own script averages the atoms' charges, and gives any maximum of the density on a bond between two like atoms of a non-metal or metalloid to those atoms.", "The remaining notes are on the crystal's structure and ground state.", "In our tests on five chlorides and bromides, the gap in r²SCAN with a U was up to 1.5 eV too narrow. We have tested no fluoride, whose gap may be several eV too narrow.", "r²SCAN+U can choose the wrong magnetic order, or give one to a crystal that really has none."], "values": {"mean_charges_e": {"Rb": 0.94, "Cu": 1.48, "In": 2.19, "F": -0.77}, "mean_basin_volumes_Å3": {"Rb": 28.9, "Cu": 8.7, "In": 11.2, "F": 15.6}}, "structure": {"cell": {"a": 7.149, "b": 7.787, "c": 10.96}, "sites": [["Rb", "4e", 0, 0.25, 0.5633], ["Cu", "4c", 0.25, 0.25, 0.25], ["In", "4a", 0, 0, 0], ["F", "4e", 0, 0.25, 0.2993], ["F", "4e", 0, 0.25, 0.9259], ["F", "16j", 0.2157, 0.061, 0.1169]], "relaxed_in": "r²SCAN+U (U = 3 eV on Cu)", "starting_structure": "a calculated one from the Alexandria database"}, "ground_state": {"method": "r²SCAN+U", "program": "our DFT code", "energy_above_hull_meV_per_atom": 30, "magnetic_order": "antiferromagnetic"}, "notes_on_the_results": {"notes": ["The basins leave out 7% of the cell, where the density is under 0.001 electrons per bohr³."]}, "run_times": {"this_property": ["Our DFT code, r²SCAN+U single point with Bader charges (18 atoms, 128 k-points, spin-polarised): 47 s on 16 vCPUs (Intel Xeon)."]}}